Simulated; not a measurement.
{"material": "amorphous Ge₂₇As₂₄Se₂₉Te₂₀", "family": "infrared chalcogenide glasses", "design": {"base": "As", "second": "Ge", "second_percent": 27, "third": "Se", "third_percent": 29, "fourth": "Te", "fourth_percent": 20}, "nominal_atomic_percent": {"As": 24.0, "Ge": 27.0, "Se": 29.0, "Te": 20.0}, "method": "One cell of this glass, which learned potentials quenched from the melt and DFT then relaxed. One cell's values scatter about the glass's. The melts were cooled under a load, which was chosen to bring six trial glasses near their measured densities. So fast a quench leaves more disorder than a real glass has, and the composition may really crystallise or unmix. VASP then calculated the cells in r²SCAN+rVV10 at one k-point, without spin. A cell counts as relaxed if no force is over 0.15 eV/Å. A learned potential proposes how the ions follow a strain or a field, and directions in which it slides are pinned. That can leave one cell's modulus a fifth too high. The moduli are Voigt's averages, an upper bound. Neighbours are counted within 0.4 Å of the sum of their covalent radii but not across four-membered rings, and their means are over the atoms. The mean bond length averages each kind of bond's median. The formation energy is from the elements' crystals and molecules, whose runs had their own cutoff and k-meshes, with no correction. The electrons' responses are plain r²SCAN's. The spectrum is of independent electrons on a finer mesh, with the empty bands raised by HSE06's shift. Tauc's line is fitted where α is 100,000 to 400,000 per cm. The index is at 1550 nm, from that spectrum alone. The index leaves out the defects' absorption, below the Tauc gap or under 0.25 eV in r²SCAN. A nearly gapless cell's index can be a fifth from the others'.", "check_against_measurements": {"summary": "Against measurements on chalcogenide films and glasses, this method's mean error, and its root-mean-square error in a change, were: density 3% low and 4% (32 cases, and 1 with no value); Young's modulus 14% low and 20% (32 cases); index 7% high and 11% (18 cases); dielectric constant κ 4% high and 24% (8 cases, and 2 with no value); Tauc gap 22% low and 29% (27 cases). Over amorphous materials of all sorts, they were 1% high and 2% for 50 bond lengths, and 1% high and 13% for 53 coordination numbers. Between like materials the Tauc gap did no better than predicting no change. There were too few cases to judge dielectric constant κ. No formation energy or thermal conductivity was compared.", "properties": {"density": {"bar": "met", "least_change_taken_as_resolved": "10%"}, "Young's modulus": {"bar": "missed, with an error in a change of 20%, against a bar of 13% and 44% for predicting no change", "least_change_taken_as_resolved": "22%"}, "refractive index": {"bar": "missed, with an error in a change of 11%, against a bar of 3.5% and 22% for predicting no change", "least_change_taken_as_resolved": "13%"}, "mean bond length": {"bar": "missed, with an error in a change of 2.7% among films, against a bar of 2% and 22% for predicting no change", "least_change_taken_as_resolved": "4%"}, "mean coordination number": {"bar": "missed, with an error in a change of 13% (15% among films), against a bar of 10% and 69% for predicting no change", "least_change_taken_as_resolved": "17%"}}, "failed": {"Tauc gap, between like materials": "an error in a change of 29%, against a bar of 9% and 24% for predicting no change"}}, "atoms_in_the_cell": {"As": 24, "Ge": 27, "Se": 29, "Te": 20}, "density_g_per_cm3": 4.928, "youngs_modulus_gpa": 21.928, "mean_coordination": 2.78, "mean_bond_length_angstrom": 2.512, "formation_energy_ev_per_atom": -0.027, "static_dielectric_constant": 15.419, "refractive_index": 3.505, "tauc_gap_ev": 0.966, "bulk_modulus_gpa": 17.941, "shear_modulus_gpa": 8.458, "electronic_dielectric_constant": 10.778, "hse06_gap_between_levels_at_gamma_ev": 1.114, "failures": [], "structure_from_the_learned_potential": {"cubic_cell_side_angstrom": 14.242, "positions_angstrom": {"As": [[8.835, 3.179, 6.84], [2.208, 6.962, 7.335], [11.472, 5.046, 8.131], [10.078, 2.115, 1.784], [9.602, 4.952, 11.084], [14.005, 12.537, 8.468], [3.758, 5.879, 0.786], [9.068, 14.015, 9.489], [2.043, 9.108, 0.426], [5.524, 10.061, 0.998], [12.021, 4.57, 10.545], [11.845, 9.638, 9.305], [7.309, 8.679, 2.002], [0.086, 3.982, 5.344], [7.403, 3.01, 0.09], [3.556, 9.54, 2.394], [5.94, 1.184, 0.774], [6.172, 6.769, 3.101], [5.553, 5.785, 6.642], [3.511, 6.362, 5.299], [4.944, 4.505, 8.668], [1.456, 11.293, 13.549], [6.555, 8.055, 7.222], [13.97, 10.109, 8.095]], "Ge": [[9.339, 12.142, 1.979], [0.613, 10.192, 4.752], [0.782, 3.084, 1.235], [9.396, 11.999, 10.897], [2.565, 4.618, 7.968], [2.889, 4.886, 12.873], [0.231, 1.483, 9.152], [2.848, 11.879, 2.515], [13.368, 8.968, 1.553], [6.664, 3.853, 12.086], [6.701, 13.711, 8.873], [7.672, 1.025, 5.852], [11.86, 0.714, 2.846], [8.426, 11.162, 7.494], [7.257, 4.39, 5.453], [1.675, 12.782, 6.944], [1.62, 12.711, 10.118], [9.469, 0.019, 0.623], [0.197, 6.355, 6.093], [9.748, 9.757, 0.779], [3.639, 1.368, 13.888], [7.452, 9.977, 4.107], [12.624, 1.47, 13.021], [6.24, 10.923, 11.369], [4.688, 6.557, 10.036], [10.915, 6.23, 1.074], [11.974, 8.281, 12.889]], "Se": [[8.171, 3.064, 10.427], [8.315, 10.17, 9.726], [0.706, 3.898, 13.208], [6.256, 11.995, 7.23], [5.501, 9.171, 5.349], [9.992, 12.944, 7.574], [2.501, 10.705, 6.04], [9.82, 7.432, 13.316], [5.986, 1.388, 7.707], [7.656, 0.699, 13.344], [3.328, 13.28, 8.539], [5.564, 13.289, 10.892], [8.211, 11.531, 12.887], [6.127, 5.507, 0.976], [12.984, 8.043, 10.781], [12.092, 10.387, 13.983], [12.487, 7.074, 7.239], [11.372, 12.642, 3.199], [7.391, 12.288, 3.507], [11.16, 13.744, 13.29], [13.223, 6.815, 0.072], [0.776, 3.941, 9.31], [4.887, 8.649, 8.871], [2.357, 10.781, 11.374], [3.207, 12.653, 0.278], [0.473, 11.68, 2.866], [8.262, 6.081, 4.06], [11.22, 3.193, 0.012], [12.87, 10.578, 5.99]], "Te": [[9.447, 9.559, 5.738], [13.703, 4.66, 2.863], [3.95, 13.748, 3.992], [3.304, 3.159, 1.835], [1.56, 0.362, 5.05], [11.979, 11.753, 10.816], [4.34, 8.421, 13.469], [6.135, 2.58, 4.093], [2.337, 6.81, 11.191], [12.027, 1.328, 5.375], [2.76, 3.721, 5.415], [14.107, 0.643, 1.354], [10.672, 3.701, 5.022], [11.931, 1.987, 10.084], [11.015, 8.416, 2.86], [4.232, 2.94, 11.618], [9.448, 6.508, 8.979], [6.639, 6.485, 11.75], [0.68, 7.722, 3.871], [1.162, 0.525, 11.574]]}}, "structure_relaxed_by_dft": {"cubic_cell_side_angstrom": 14.257, "positions_angstrom": {"As": [[8.961, 3.287, 6.874], [2.204, 6.986, 7.366], [11.472, 5.132, 8.23], [10.013, 2.037, 1.859], [9.646, 4.903, 11.189], [14.0, 12.593, 8.428], [3.843, 6.418, 0.905], [9.111, 14.013, 9.484], [2.075, 9.176, 0.388], [5.591, 10.134, 1.046], [12.094, 4.596, 10.606], [11.857, 9.689, 9.319], [7.313, 8.684, 2.073], [0.012, 4.048, 5.383], [7.376, 2.966, 14.225], [3.573, 9.63, 2.378], [5.835, 1.278, 0.783], [6.164, 6.73, 3.123], [5.596, 5.738, 6.726], [3.594, 6.407, 5.345], [4.877, 4.424, 8.744], [1.434, 11.398, 13.557], [6.545, 8.016, 7.267], [13.989, 10.156, 8.072]], "Ge": [[9.268, 12.127, 2.01], [0.615, 10.229, 4.693], [0.779, 3.043, 1.233], [9.464, 12.046, 10.966], [2.538, 4.622, 7.936], [3.129, 4.734, 13.215], [0.206, 1.515, 9.059], [2.905, 11.984, 2.498], [13.286, 9.056, 1.559], [6.619, 3.62, 11.924], [6.749, 13.675, 8.856], [7.8, 1.13, 5.862], [11.846, 0.659, 2.866], [8.508, 11.106, 7.531], [7.362, 4.421, 5.446], [1.664, 12.812, 6.901], [1.617, 12.784, 10.073], [9.412, 14.238, 0.636], [0.179, 6.442, 6.08], [9.644, 9.759, 0.815], [3.632, 1.464, 13.729], [7.406, 9.989, 4.176], [12.56, 1.521, 13.058], [6.375, 10.783, 11.34], [4.62, 6.469, 10.113], [10.869, 6.281, 1.114], [11.917, 8.337, 12.913]], "Se": [[8.38, 2.973, 10.432], [8.442, 10.14, 9.793], [0.681, 4.037, 13.354], [6.346, 11.922, 7.248], [5.456, 9.158, 5.398], [10.09, 12.878, 7.633], [2.5, 10.734, 6.008], [9.786, 7.413, 13.316], [6.032, 1.32, 7.666], [7.565, 0.63, 13.383], [3.344, 13.3, 8.488], [5.641, 13.131, 10.869], [8.25, 11.508, 12.935], [6.083, 5.561, 1.002], [12.957, 8.073, 10.801], [11.978, 10.457, 14.034], [12.467, 7.16, 7.204], [11.403, 12.566, 3.078], [7.387, 12.33, 3.636], [11.025, 13.845, 13.202], [13.209, 6.9, 0.073], [0.654, 3.971, 9.153], [4.873, 8.558, 8.939], [2.278, 10.845, 11.368], [3.187, 12.789, 0.236], [0.52, 11.791, 2.849], [8.323, 6.144, 4.076], [11.185, 3.149, 0.106], [12.896, 10.65, 5.958]], "Te": [[9.423, 9.459, 5.774], [13.594, 4.521, 2.879], [4.049, 13.748, 4.082], [3.294, 3.052, 1.814], [1.644, 0.408, 5.036], [12.051, 11.754, 10.878], [4.372, 8.45, 13.455], [6.16, 2.61, 4.132], [2.385, 6.789, 11.398], [12.056, 1.3, 5.405], [2.729, 3.802, 5.33], [13.948, 0.624, 1.193], [10.81, 3.732, 5.011], [11.917, 2.062, 9.877], [11.012, 8.424, 2.916], [4.453, 2.43, 11.214], [9.428, 6.539, 9.122], [6.617, 6.299, 11.764], [0.674, 7.747, 3.823], [1.143, 0.582, 11.512]]}}, "run_times": ["melt and quench on a learned NEP in LAMMPS, and an anneal on PET-MAD-S 1.6, 6 runs (100 atoms): 725 to 911 s each on 4 vCPUs (Intel Xeon).", "r²SCAN+rVV10 relaxation in VASP, 6 runs (100 atoms): 495 to 1,409 s each on 16 vCPUs (AMD EPYC, Intel Xeon).", "r²SCAN response to a field in VASP, 4 runs (100 atoms): 2,068 to 3,346 s each on 16 vCPUs (AMD EPYC, Intel Xeon).", "r²SCAN+rVV10 force constants in VASP, 4 runs (100 atoms): 543 to 619 s each on 16 vCPUs (AMD EPYC, Intel Xeon).", "r²SCAN+rVV10 elastic constants in VASP, 6 runs (100 atoms): 649 to 1,136 s each on 16 vCPUs (AMD EPYC, Intel Xeon).", "HSE06 levels in VASP, 4 runs (100 atoms): 192 to 287 s each on 16 vCPUs (AMD EPYC).", "r²SCAN optical spectrum in VASP, 4 runs (100 atoms): 485 to 1,400 s each on 16 vCPUs (AMD EPYC, Intel Xeon)."]}